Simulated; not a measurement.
{"series": "A film of tetragonal (P4mm) BaTiO₃ (001), 11 cation planes thick, at the polar bulk's lattice, between Ru(0001) electrodes", "what_changes": "the film's endings", "about": "These values are gathered from the members' own records, and the series may have further members that aren't given here. A pair of members is compared in the methods that have both. The methods disagree on it if two put it in opposite orders, each by more than any stated margin, and it's otherwise too close to tell if one is within that margin. Signs are counted likewise. A percentage is null where the mean size is within the margin. Agreement between methods doesn't show that they're right.", "quantities": [{"quantity": "the electron barrier at the top electrode, with the polarisation pointing towards it, with HSE06's band edges, in eV", "methods_and_checks": ["Each is a shorted, periodic stack at 0 K, relaxed in r²SCAN+rVV10 in VASP from one domain, with interfaces that the learned potential PET-MAD proposed. The other methods are single points on that structure. The electrodes are strained onto the film, by amounts and in cells that can differ between members. An alloy is one ordered arrangement. A stack with an electrode of pure Fe, Co or Ni has collinear spin, and any other has no spin, even if it's magnetic. A barrier is the distance from the Fermi level to the film's band edge, extrapolated to its outermost cations along the straight line of the electrostatic potential at its middle's atoms, whose slope is the field. In a polar (001) fluorite that line is fitted with a tail from each face, which falls to 31% a plane, so its field is the one that the middle would have without the faces' distortions. The values with HSE06's edges are r²SCAN+rVV10's, moved by HSE06's shift of the edge in the film's bulk, so for one bulk their changes are r²SCAN+rVV10's own. These ideal interfaces miss our marks against measured ones, which are rough, oxidised and full of defects. Our 52 barriers with HSE06's edges are a mean of 0.6 eV (28%) off, counting three that we couldn't calculate as wholly wrong, and their changes between electrodes 0.47 eV (94%), with 71% of signs right. In GaN the Fermi level always came out too near the valence band, by up to 1.2 eV. In our own tests, HSE06 in the whole stack differed from its edges alone by a mean of 0.15 eV, and by up to 0.7 (25%). An electrode twice as thick moved two stacks' barriers by up to 0.07 eV (3%), and Quantum ESPRESSO matched VASP's PBEsol barriers to a mean of 0.01 eV (under 1%). Faces of nearly the same energy can have very different barriers, and the search can miss a lower one. Between HfO₂, Hf₀.₅Zr₀.₅O₂ and ZrO₂ on one electrode, beyond the usual shift between those films, 30% of the barriers differed by over 0.25 eV (14% of their mean), and the worst by 2.5 eV, which can reverse the change on switching. So such a difference may come from the face that was found, and not from the film or electrode."]}, {"quantity": "the electron barrier at the top electrode, with the polarisation pointing towards it, in eV", "methods_and_checks": ["Each is a shorted, periodic stack at 0 K, relaxed in r²SCAN+rVV10 in VASP from one domain, with interfaces that the learned potential PET-MAD proposed. The other methods are single points on that structure. The electrodes are strained onto the film, by amounts and in cells that can differ between members. An alloy is one ordered arrangement. A stack with an electrode of pure Fe, Co or Ni has collinear spin, and any other has no spin, even if it's magnetic. A barrier is the distance from the Fermi level to the film's band edge, extrapolated to its outermost cations along the straight line of the electrostatic potential at its middle's atoms, whose slope is the field. In a polar (001) fluorite that line is fitted with a tail from each face, which falls to 31% a plane, so its field is the one that the middle would have without the faces' distortions. These ideal interfaces miss our marks against measured ones, which are rough, oxidised and full of defects. Our 52 barriers with HSE06's edges are a mean of 0.6 eV (28%) off, counting three that we couldn't calculate as wholly wrong, and their changes between electrodes 0.47 eV (94%), with 71% of signs right. In GaN the Fermi level always came out too near the valence band, by up to 1.2 eV. In our own tests, HSE06 in the whole stack differed from its edges alone by a mean of 0.15 eV, and by up to 0.7 (25%). An electrode twice as thick moved two stacks' barriers by up to 0.07 eV (3%), and Quantum ESPRESSO matched VASP's PBEsol barriers to a mean of 0.01 eV (under 1%). Faces of nearly the same energy can have very different barriers, and the search can miss a lower one. Between HfO₂, Hf₀.₅Zr₀.₅O₂ and ZrO₂ on one electrode, beyond the usual shift between those films, 30% of the barriers differed by over 0.25 eV (14% of their mean), and the worst by 2.5 eV, which can reverse the change on switching. So such a difference may come from the face that was found, and not from the film or electrode."], "members": [{"member": "ending in BaO", "r²SCAN+rVV10": 0.72, "PBEsol": 0.58, "LDA": 0.47, "RPBE": 0.6, "TASK": 0.79}, {"member": "ending in TiO₂", "RPBE": -0.27, "TASK": -0.27}]}, {"quantity": "the electron barrier at the top electrode, with the polarisation pointing away from it, with HSE06's band edges, in eV", "methods_and_checks": ["Each is a shorted, periodic stack at 0 K, relaxed in r²SCAN+rVV10 in VASP from one domain, with interfaces that the learned potential PET-MAD proposed. The other methods are single points on that structure. The electrodes are strained onto the film, by amounts and in cells that can differ between members. An alloy is one ordered arrangement. A stack with an electrode of pure Fe, Co or Ni has collinear spin, and any other has no spin, even if it's magnetic. A barrier is the distance from the Fermi level to the film's band edge, extrapolated to its outermost cations along the straight line of the electrostatic potential at its middle's atoms, whose slope is the field. In a polar (001) fluorite that line is fitted with a tail from each face, which falls to 31% a plane, so its field is the one that the middle would have without the faces' distortions. The values with HSE06's edges are r²SCAN+rVV10's, moved by HSE06's shift of the edge in the film's bulk, so for one bulk their changes are r²SCAN+rVV10's own. These ideal interfaces miss our marks against measured ones, which are rough, oxidised and full of defects. Our 52 barriers with HSE06's edges are a mean of 0.6 eV (28%) off, counting three that we couldn't calculate as wholly wrong, and their changes between electrodes 0.47 eV (94%), with 71% of signs right. In GaN the Fermi level always came out too near the valence band, by up to 1.2 eV. In our own tests, HSE06 in the whole stack differed from its edges alone by a mean of 0.15 eV, and by up to 0.7 (25%). An electrode twice as thick moved two stacks' barriers by up to 0.07 eV (3%), and Quantum ESPRESSO matched VASP's PBEsol barriers to a mean of 0.01 eV (under 1%). Faces of nearly the same energy can have very different barriers, and the search can miss a lower one. Between HfO₂, Hf₀.₅Zr₀.₅O₂ and ZrO₂ on one electrode, beyond the usual shift between those films, 30% of the barriers differed by over 0.25 eV (14% of their mean), and the worst by 2.5 eV, which can reverse the change on switching. So such a difference may come from the face that was found, and not from the film or electrode."], "members": [{"member": "ending in BaO", "HSE06's edges on r²SCAN+rVV10's line-up": 0.93}, {"member": "ending in TiO₂", "HSE06's edges on r²SCAN+rVV10's line-up": 0.43}]}, {"quantity": "the electron barrier at the top electrode, with the polarisation pointing away from it, in eV", "methods_and_checks": ["Each is a shorted, periodic stack at 0 K, relaxed in r²SCAN+rVV10 in VASP from one domain, with interfaces that the learned potential PET-MAD proposed. The other methods are single points on that structure. The electrodes are strained onto the film, by amounts and in cells that can differ between members. An alloy is one ordered arrangement. A stack with an electrode of pure Fe, Co or Ni has collinear spin, and any other has no spin, even if it's magnetic. A barrier is the distance from the Fermi level to the film's band edge, extrapolated to its outermost cations along the straight line of the electrostatic potential at its middle's atoms, whose slope is the field. In a polar (001) fluorite that line is fitted with a tail from each face, which falls to 31% a plane, so its field is the one that the middle would have without the faces' distortions. These ideal interfaces miss our marks against measured ones, which are rough, oxidised and full of defects. Our 52 barriers with HSE06's edges are a mean of 0.6 eV (28%) off, counting three that we couldn't calculate as wholly wrong, and their changes between electrodes 0.47 eV (94%), with 71% of signs right. In GaN the Fermi level always came out too near the valence band, by up to 1.2 eV. In our own tests, HSE06 in the whole stack differed from its edges alone by a mean of 0.15 eV, and by up to 0.7 (25%). An electrode twice as thick moved two stacks' barriers by up to 0.07 eV (3%), and Quantum ESPRESSO matched VASP's PBEsol barriers to a mean of 0.01 eV (under 1%). Faces of nearly the same energy can have very different barriers, and the search can miss a lower one. Between HfO₂, Hf₀.₅Zr₀.₅O₂ and ZrO₂ on one electrode, beyond the usual shift between those films, 30% of the barriers differed by over 0.25 eV (14% of their mean), and the worst by 2.5 eV, which can reverse the change on switching. So such a difference may come from the face that was found, and not from the film or electrode."], "members": [{"member": "ending in BaO", "r²SCAN+rVV10": 0.54, "PBEsol": 0.44, "RPBE": 0.5, "TASK": 0.66}, {"member": "ending in TiO₂", "r²SCAN+rVV10": 0.04, "PBEsol": -0.02, "LDA": -0.03, "RPBE": 0.01, "TASK": 0.1}]}, {"quantity": "the upward polarisation in the film's middle, as a share of the bulk's at the same strain, after relaxing from the upward state", "methods_and_checks": ["Each is a shorted, periodic stack at 0 K, relaxed in r²SCAN+rVV10 in VASP from one domain, with interfaces that the learned potential PET-MAD proposed. The other methods are single points on that structure. The electrodes are strained onto the film, by amounts and in cells that can differ between members. An alloy is one ordered arrangement. A stack with an electrode of pure Fe, Co or Ni has collinear spin, and any other has no spin, even if it's magnetic. The barriers' changes on switching also miss our mark. Eight are a mean of 0.7 eV (130%) from measured ones, which is worse than guessing no change. SrRuO₃'s screening length on BaTiO₃ is 2.1 and 3.4 times two measured ones. An electrode twice as thick moved two stacks' changes by 0.05 eV (14 and 10%). Faces of nearly the same energy can have very different barriers, and the search can miss a lower one. Between HfO₂, Hf₀.₅Zr₀.₅O₂ and ZrO₂ on one electrode, beyond the usual shift between those films, 30% of the barriers differed by over 0.25 eV (14% of their mean), and the worst by 2.5 eV, which can reverse the change on switching. So such a difference may come from the face that was found, and not from the film or electrode."], "members": [{"member": "ending in BaO", "r²SCAN+rVV10": 1.04}, {"member": "ending in TiO₂", "r²SCAN+rVV10": 0.49}]}, {"quantity": "the top electrode's electron barrier with the polarisation pointing away from it, less that with it pointing towards it, in eV", "methods_and_checks": ["Each is a shorted, periodic stack at 0 K, relaxed in r²SCAN+rVV10 in VASP from one domain, with interfaces that the learned potential PET-MAD proposed. The other methods are single points on that structure. The electrodes are strained onto the film, by amounts and in cells that can differ between members. An alloy is one ordered arrangement. A stack with an electrode of pure Fe, Co or Ni has collinear spin, and any other has no spin, even if it's magnetic. A barrier is the distance from the Fermi level to the film's band edge, extrapolated to its outermost cations along the straight line of the electrostatic potential at its middle's atoms, whose slope is the field. In a polar (001) fluorite that line is fitted with a tail from each face, which falls to 31% a plane, so its field is the one that the middle would have without the faces' distortions. A cubic electrode on a perovskite starts from one registry in both polarities, and otherwise each polarity has its own lowest interfaces. A change in their bonding can outweigh the imperfect screening, and reverse the sign. The barriers' changes on switching also miss our mark. Eight are a mean of 0.7 eV (130%) from measured ones, which is worse than guessing no change. SrRuO₃'s screening length on BaTiO₃ is 2.1 and 3.4 times two measured ones. An electrode twice as thick moved two stacks' changes by 0.05 eV (14 and 10%). Faces of nearly the same energy can have very different barriers, and the search can miss a lower one. Between HfO₂, Hf₀.₅Zr₀.₅O₂ and ZrO₂ on one electrode, beyond the usual shift between those films, 30% of the barriers differed by over 0.25 eV (14% of their mean), and the worst by 2.5 eV, which can reverse the change on switching. So such a difference may come from the face that was found, and not from the film or electrode."], "members": [{"member": "ending in BaO", "r²SCAN+rVV10": -0.18, "PBEsol": -0.14, "RPBE": -0.1, "TASK": -0.13}, {"member": "ending in TiO₂"}]}, {"quantity": "the top electrode's effective screening length, in Å", "methods_and_checks": ["Each is a shorted, periodic stack at 0 K, relaxed in r²SCAN+rVV10 in VASP from one domain, with interfaces that the learned potential PET-MAD proposed. The other methods are single points on that structure. The electrodes are strained onto the film, by amounts and in cells that can differ between members. An alloy is one ordered arrangement. A stack with an electrode of pure Fe, Co or Ni has collinear spin, and any other has no spin, even if it's magnetic. A barrier is the distance from the Fermi level to the film's band edge, extrapolated to its outermost cations along the straight line of the electrostatic potential at its middle's atoms, whose slope is the field. In a polar (001) fluorite that line is fitted with a tail from each face, which falls to 31% a plane, so its field is the one that the middle would have without the faces' distortions. The effective screening length is ε₀ times the barrier's change on switching, over the displacement field's. A cubic electrode on a perovskite starts from one registry in both polarities, and otherwise each polarity has its own lowest interfaces. A change in their bonding can outweigh the imperfect screening, and reverse the sign. The barriers' changes on switching also miss our mark. Eight are a mean of 0.7 eV (130%) from measured ones, which is worse than guessing no change. SrRuO₃'s screening length on BaTiO₃ is 2.1 and 3.4 times two measured ones. An electrode twice as thick moved two stacks' changes by 0.05 eV (14 and 10%). Faces of nearly the same energy can have very different barriers, and the search can miss a lower one. Between HfO₂, Hf₀.₅Zr₀.₅O₂ and ZrO₂ on one electrode, beyond the usual shift between those films, 30% of the barriers differed by over 0.25 eV (14% of their mean), and the worst by 2.5 eV, which can reverse the change on switching. So such a difference may come from the face that was found, and not from the film or electrode."], "members": [{"member": "ending in BaO", "r²SCAN+rVV10": -0.022}, {"member": "ending in TiO₂"}]}, {"quantity": "the field along the polarisation, in MV/cm", "methods_and_checks": ["Each is a shorted, periodic stack at 0 K, relaxed in r²SCAN+rVV10 in VASP from one domain, with interfaces that the learned potential PET-MAD proposed. The other methods are single points on that structure. The electrodes are strained onto the film, by amounts and in cells that can differ between members. An alloy is one ordered arrangement. A stack with an electrode of pure Fe, Co or Ni has collinear spin, and any other has no spin, even if it's magnetic. A barrier is the distance from the Fermi level to the film's band edge, extrapolated to its outermost cations along the straight line of the electrostatic potential at its middle's atoms, whose slope is the field. In a polar (001) fluorite that line is fitted with a tail from each face, which falls to 31% a plane, so its field is the one that the middle would have without the faces' distortions. A cubic electrode on a perovskite starts from one registry in both polarities, and otherwise each polarity has its own lowest interfaces. A change in their bonding can outweigh the imperfect screening, and reverse the sign. The barriers' changes on switching also miss our mark. Eight are a mean of 0.7 eV (130%) from measured ones, which is worse than guessing no change. SrRuO₃'s screening length on BaTiO₃ is 2.1 and 3.4 times two measured ones. An electrode twice as thick moved two stacks' changes by 0.05 eV (14 and 10%). Faces of nearly the same energy can have very different barriers, and the search can miss a lower one. Between HfO₂, Hf₀.₅Zr₀.₅O₂ and ZrO₂ on one electrode, beyond the usual shift between those films, 30% of the barriers differed by over 0.25 eV (14% of their mean), and the worst by 2.5 eV, which can reverse the change on switching. So such a difference may come from the face that was found, and not from the film or electrode."], "members": [{"member": "ending in BaO", "r²SCAN+rVV10": 0.88, "PBEsol": 0.69, "LDA": 0.52, "RPBE": 0.51, "TASK": 0.63}, {"member": "ending in TiO₂"}]}]}